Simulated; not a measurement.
{"formula": "BiCrO3", "space_group": "C2/c", "property": "relaxed structure and formation energy", "method": {"name": "r²SCAN+U (U = 1 eV on Cr)", "program": "dft", "known_error": "On oxides and halides with a U in our tests, it missed measured formation enthalpies by 0.03 eV per atom and volumes by 1% on average. Its competing phases and elements may have used any of our builds. Put on one zero, their energies agreed within 0.13 meV per atom in nine of ten, but about one magnetic run in fifty ended in another state."}, "notes": ["A learned potential took the relaxation's first steps, and DFT finished it. No distortion of lower symmetry was looked for, except any that an order of spins or orbitals brings, so the crystal may be unstable against one.", "The values with spin–orbit coupling rest on a further run, with no atom moved and the spins started along c. All the others leave it out. In our tests on four compounds of Pb, formation energies lay 0.12 eV per atom below measured enthalpies on average without the coupling, and 0.03 below with it.", "The hull is built from a list of measured and predicted phases of these elements, in the same method. Most of those were relaxed by a learned potential and then loosely by DFT, which in a few left the potential's cell as it was.", "The energies of the metals with a U, and of O₂, F₂ and Cl₂, each have a shift that is fitted to measured formation enthalpies.", "A label such as Cr1 counts that element's sites, in the structure's order.", "The measured crystal that matches it was made under high pressure, and may be only metastable at normal pressure.", "The formation energy is relative to rhombohedral Bi, Cr's fitted energy and O₂'s fitted energy.", "Its gap is called direct or indirect in the zone of the magnetic cell, which is twice as large as the crystal's primitive cell and folds its bands.", "In our tests on oxides, the gap in r²SCAN with a U missed measured ones by 0.5 eV on average, and was about as often too wide as too narrow.", "With spin–orbit coupling a gap in r²SCAN+U is usually too narrow, so it needn't be nearer the real one than the gap without.", "r²SCAN+U can choose the wrong magnetic order, or give one to a crystal that really has none."], "caution": "Some of these results are doubtful; see the notes after them.", "values": {"formation_energy_eV_per_atom": -1.854, "energy_above_hull_meV_per_atom": 20, "band_gap_eV": 2.01, "gap_is_direct": false, "least_direct_gap_eV": 2.25, "density_g_per_cm3": 8.62, "volume_Å3_per_atom": 11.91, "magnetic_order": "antiferromagnetic", "kind_of_order_is_decided_in_this_method": true, "net_moment_μB_per_formula_unit": 0.0, "formation_energy_with_spin_orbit_eV_per_atom": -1.762, "band_gap_with_spin_orbit_eV": 1.72, "dimensions_of_bonding": 3, "is_polar": false, "nearest_neighbours_Å": {"Cr–O": 1.97, "Bi–O": 2.24}, "neighbours": {"Bi": "8 O at 2.24 to 2.98 Å [2 more O at 3.10 to 3.18 Å]", "Cr1": "6 O (2 at 1.97, 2 at 2.01 and 2 at 2.02 Å) [CrO₆ octahedron, angles 83 to 97°]", "Cr2": "6 O (4 at 2.00 and 2 at 2.01 Å) [CrO₆ octahedron, angles 82 to 100°]", "O1": "2 Cr at 2.01 Å (151° apart) and 2 Bi at 2.30 and 2.43 Å", "O2": "2 Cr at 1.97 and 2.00 Å (155° apart) and 3 Bi (1 at 2.25, 1 at 2.67 and 1 at 2.92 Å)", "O3": "2 Cr at 2.00 and 2.02 Å (161° apart) and 3 Bi (1 at 2.24, 1 at 2.83 and 1 at 2.98 Å)"}, "shortest_distances_of_other_pairs_Å": {"Bi–Cr": 3.16, "Bi–Bi": 3.74, "Cr–Cr": 3.87}, "lowest_mixture_of_other_formulas": [{"formula": "Bi2O3", "space_group": "P2_1/c", "share_of_atoms": 0.5, "formation_energy_eV_per_atom": -1.373, "structure_is_from": "the Materials Project"}, {"formula": "Cr2O3", "space_group": "R-3c", "share_of_atoms": 0.5, "formation_energy_eV_per_atom": -2.375, "structure_is_from": "the Materials Project"}], "energy_above_that_mixture_meV_per_atom": 20}, "measured": ["Measured at 80 K: a = 9.462 Å, b = 5.478 Å, c = 9.584 Å and β = 108.57° (Belik et al., Chemistry of Materials, 2008; COD 4004038). That crystal was made under high pressure. The relaxed volume is 1.2% larger. In the measured cell, the relaxed fractional coordinates put every atom within 0.03 Å of its measured place.", "The measured magnetic order is antiferromagnetic, in a G-type pattern, with weak ferromagnetism, down to 7 K, by neutron diffraction (quoted by McLeod et al., arXiv:0910.0290, 2009).", "The measured ordered moment of its Cr atoms is 2.55 μB, by neutron diffraction (quoted by McLeod et al., arXiv:0910.0290, 2009).", "The measured Néel temperature is 109 K (quoted by McLeod et al., arXiv:0910.0290, 2009).", "The measured direction of the moments is perpendicular to the 5.5 Å axis, at 1.5 K, by neutron diffraction, on a powder (Behr et al., Physical Review B, 2022).", "The measured Weiss temperature is −351 K, fitted between 250 and 400 K, from the magnetic susceptibility, on a polycrystal (Belik, Science and Technology of Advanced Materials, 2015).", "A real order can be non-collinear, or repeat over a longer distance than any of the few arrangements that are calculated.", "An ordered moment that is measured by neutrons includes the orbital part, and in an antiferromagnet is lowered by zero-point fluctuations of the spins, while a calculated one is the spin within a sphere.", "Measured: band gap 2.7 eV (approximate value).", "Measured: band gap 1.4 eV (monoclinic distorted perovskite, powder, soft X-ray emission and absorption).", "Measured: density 8.715 g/cm³ (perovskite, from unit-cell volume).", "Measured: saturation moment per atom 0.01 μB (in a saturating field, approximate weak net moment of antiferromagnet, below 120 K).", "Measured: volume 11.77 Å³/atom (50 K, diffraction).", "Measured: volume 11.79 Å³/atom (130 K, diffraction)."], "structure": {"cell": {"a": 9.49, "b": 5.506, "c": 9.626, "beta": 108.71}, "sites": [["Bi", "8f", 0.1333, 0.2098, 0.6308], ["Cr", "4c", 0.25, 0.25, 0], ["Cr", "4e", 0, 0.2391, 0.25], ["O", "8f", 0.0861, 0.1968, 0.0863], ["O", "8f", 0.1449, 0.0238, 0.8419], ["O", "8f", 0.1543, 0.4718, 0.3668]], "relaxed_in": "r²SCAN+U (U = 1 eV on Cr)", "before_relaxation": {"source": "a measured one from the Crystallography Open Database", "space_group": "C2/c", "cell": {"a": 9.462, "b": 5.478, "c": 9.584, "beta": 108.57}, "sites": [["Bi", "8f", 0.1334, 0.213, 0.6311], ["Cr", "4c", 0.25, 0.25, 0], ["Cr", "4e", 0, 0.2412, 0.25], ["O", "8f", 0.0867, 0.2009, 0.0874], ["O", "8f", 0.143, 0.0217, 0.8419], ["O", "8f", 0.1537, 0.4732, 0.3648]]}}, "notes_on_the_results": {"notes": ["Through its 8 O, Bi shares a face with 1 Cr, edges with 5 Bi and 6 Cr, and corners with 4 Bi and 1 Cr. Through its 6 O, Cr1 shares edges with 8 Bi, and corners with 6 Cr (Cr–O–Cr 151 to 161°). Through its 6 O, Cr2 shares faces with 2 Bi, edges with 4 Bi, and corners with 2 Bi and 6 Cr (Cr–O–Cr 151 to 161°).", "Another structure of this formula, one from the Materials Project in space group Pnma, is level with the crystal, and its volume is about 2% smaller.", "The relaxed crystal is itself among the listed phases, one from the Materials Project, and the Materials Project or the COD lists a sample in its space group.", "Occupations of the d shells' natural orbitals, out of 1 for each spin, with U = 1 eV on Cr: Cr1, majority 0.98 × 3, 0.31, 0.29 and minority 0.24, 0.23, 0.10 × 2, 0.09; Cr2, majority 0.98 × 3, 0.30 × 2 and minority 0.23 × 2, 0.10 × 2, 0.09.", "Its band edges weren't searched for again with spin–orbit coupling, so its gap with that may be too wide."]}, "run_times": {"relaxation_and_ground_state": ["r²SCAN+U single point, 7 runs (20 atoms): from 12 s (42 k-points, light settings) to 22 s (32 k-points, spin-polarised) on 4 vCPUs (AMD EPYC), summing to 1.9 min.", "r²SCAN+U single point, 11 runs (spin-polarised): from 7 s (20 atoms, 42 k-points, light settings) to 34 s (40 atoms, 96 k-points) on 16 vCPUs (AMD EPYC), summing to 3.0 min.", "r²SCAN+U relaxation, 3 runs (spin-polarised): from 11 s (20 atoms, 42 k-points, 6 steps) to 30 s (40 atoms, 24 k-points, 7 steps) on 16 vCPUs, summing to 53 s.", "r²SCAN+U single point with band energies, 4 runs (40 atoms, spin-polarised): from 19 s (18 k-points, bands at 14 k-points) to 65 s (96 k-points, bands at 73 k-points) on 16 vCPUs (AMD EPYC), summing to 2.6 min.", "r²SCAN+U+SOC single point with band energies (40 atoms, 18 k-points, bands at 14 k-points): 7.2 min on 16 vCPUs (AMD EPYC).", "Together these used 3.8 vCPU-hours."]}}